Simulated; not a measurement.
{"formula": "Ag2SiS3", "space_group": "P2_1/c", "property": "electric field gradients and quadrupole couplings", "method": {"name": "r²SCAN", "program": "dft", "known_error": "In our tests on 74 crystals, 83 quadrupole couplings of various elements lay typically 10% from the measured ones, and within 25% four times in five, though small ones can be far off."}, "notes": ["The gradients are for atoms at rest. Vzz is the tensor's principal value of largest size. A coupling is the size of eQVzz/h, for the isotope's tabulated quadrupole moment Q (Stone, IAEA, INDC(NDS)-0833, 2021). A site's number counts its element's sites in the structure's order.", "The remaining notes are on the crystal's structure and ground state.", "r²SCAN puts Cu's and Ag's filled d levels too high, so such a compound's gap is typically 0.6 to 1.1 eV too narrow, and can close."], "caution": "Some of these results are doubtful; see the notes after them.", "values": {"sites": {"Ag1": {"Vzz_1e21_V_per_m2": 11.8, "asymmetry": 0.28}, "Ag2": {"Vzz_1e21_V_per_m2": 5.2, "asymmetry": 0.13}, "Si": {"Vzz_1e21_V_per_m2": -2.66, "asymmetry": 0.84}, "S1": {"Vzz_1e21_V_per_m2": 8.84, "asymmetry": 0.91, "Vzz_axis": "towards a neighbouring Si", "isotope": "33S", "quadrupole_coupling_size_MHz": 14.8, "highest_NQR_line_MHz": 8.37}, "S2": {"Vzz_1e21_V_per_m2": -12.5, "asymmetry": 0.31, "Vzz_axis": "at 84° to its shortest bond (to Si)", "isotope": "33S", "quadrupole_coupling_size_MHz": 21.0, "highest_NQR_line_MHz": 10.6}, "S3": {"Vzz_1e21_V_per_m2": -9.5, "asymmetry": 0.93, "Vzz_axis": "at 90° to its shortest bond (to Si)", "isotope": "33S", "quadrupole_coupling_size_MHz": 15.9, "highest_NQR_line_MHz": 9.04}}}, "structure": {"cell": {"a": 6.642, "b": 6.657, "c": 13.241, "beta": 118.19}, "sites": [["Ag", "4e", 0.0089, 0.1092, 0.3931], ["Ag", "4e", 0.2559, 0.5299, 0.7522], ["Si", "4e", 0.3447, 0.6547, 0.4995], ["S", "4e", 0.0589, 0.7499, 0.3485], ["S", "4e", 0.3478, 0.1705, 0.0199], ["S", "4e", 0.391, 0.7035, 0.1501]], "relaxed_in": "r²SCAN", "starting_structure": "a calculated one from the Materials Project"}, "ground_state": {"method": "r²SCAN", "program": "dft", "energy_above_hull_meV_per_atom": 3, "magnetic_order": "none"}, "notes_on_the_results": {"notes": ["By Löwdin's projections, S1's p orbital along the axis of Vzz holds 1.38 electrons, and the two across it 1.72 each on average; S2's p orbital along the axis of Vzz holds 1.78 electrons, and the two across it 1.42 each on average; S3's p orbital along the axis of Vzz holds 1.77 electrons, and the two across it 1.52 each on average. These counts move charge from anions to cations, so they compare only between sites with like neighbours, and to about 0.03 electron. They can explain a change of tens of percent in a gradient, but no smaller one.", "Where the asymmetry is near 1, Vzz's sign and axis say little.", "The remaining notes are on the crystal's structure and ground state.", "Learned potentials relaxed some other structures of this formula and put them higher, and DFT didn't calculate them, so one may still be lower."]}, "run_times": {"this_property": ["r²SCAN single point with electric field gradients (24 atoms, 72 k-points): 19 s on 16 vCPUs (AMD EPYC).", "r²SCAN single point (24 atoms, 72 k-points): 33 s on 16 vCPUs (AMD EPYC).", "Together these used 14 vCPU-minutes."]}}